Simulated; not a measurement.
{"formula": "TaNi2B2", "space_group": "I4/mmm", "property": "orbital make-up of the electronic states", "method": {"name": "r²SCAN, with Löwdin's projections of the states", "program": "our DFT code", "known_error": "In our tests on 61 crystals, our DFT code and VASP agreed within 0.05 eV on a centre and 1 point on a share nine times in ten, but another choice of orbitals often changes a share by 10 to 60% of itself, and typically moves a centre by 0.1 eV, or by 0.3 for an early metal's d and 0.7 for a metal's p."}, "notes": ["Our DFT code projects the states on free atoms' orbitals, made orthogonal by Löwdin's method, and our own script averages over energy, so counts and shares are approximate.", "A shell's centre is the mean energy of the middle 80% of its filled states, over all its element's atoms, and its marks are the means around their 10% and 90% points. Its count includes its share of the bonds, so a formally empty shell has one too.", "Energies are from the Fermi level, and states are counted down to −12 eV, or −17 for Ta 5d and B 2p. A shell may have gaps between its marks, so its centre is a mean and needn't be a level. Weight in a distant band can pull a mark far out, and the centre too.", "Densities of states are of both spins, and are converged to about 5%, except beside narrow peaks and in dips. Those at the Fermi level are averaged over about 0.1 eV, so beside a steep edge they take in its tail.", "The rest of the states lies in shells that aren't named, such as most elements' outer s, or in no orbital, as between the atoms. Most metals' empty p shells aren't projected on, so their neighbours' counts and shares take in part of that weight.", "These states are calculated without spin–orbit coupling, which would split Ta 5d."], "caution": "The crystal's structure or ground state is in some doubt; see the notes after the results.", "values": {"filled_shells": {"Ta 5d": {"electrons_per_atom": 3.9, "centre_eV": -3.76, "lower_mark_eV": -8.4, "upper_mark_eV": -0.7}, "Ni 3d": {"electrons_per_atom": 8.7, "centre_eV": -2.94, "lower_mark_eV": -5.2, "upper_mark_eV": -1.1}, "B 2p": {"electrons_per_atom": 2.8, "centre_eV": -4.81, "lower_mark_eV": -8.3, "upper_mark_eV": -1.5}}, "states_at_the_fermi_level_per_eV_per_atom": 0.41, "mean_states_per_eV_per_atom_in_ranges_from_the_fermi_level": {"−1.5 to 0 eV": 0.56, "−0.3 to 0 eV": 0.46, "0 to 0.3 eV": 0.55, "0 to 1.5 eV": 0.38}, "shares_at_the_fermi_level_percent": {"Ni 3d": 53, "Ta 5d": 27, "B 2p": 16, "the rest": 5}, "states_at_the_fermi_level_per_eV_per_atom_of_its_element": {"Ta 5d": 0.56, "Ni 3d": 0.54, "B 2p": 0.16}}, "structure": {"cell": {"a": 3.317, "c": 8.708}, "sites": [["Ta", "2a", 0, 0, 0], ["Ni", "4d", 0, 0.5, 0.25], ["B", "4e", 0, 0, 0.3993]], "relaxed_in": "r²SCAN", "starting_structure": "a calculated one from the Alexandria database"}, "ground_state": {"method": "r²SCAN", "program": "our DFT code", "energy_above_hull_meV_per_atom": 20, "magnetic_order": "antiferromagnetic", "kind_of_order_is_decided_in_this_method": false}, "notes_on_the_results": {"notes": ["Within 1.5 eV of the Fermi level the density of states, per eV and atom and averaged over about 0.1 eV, is highest (0.95) at the lower end of that range. Within 1.5 eV of the Fermi level it is lowest (0.20) at the upper end of that range.", "The remaining notes are on the crystal's structure and ground state.", "The magnetic order is undecided, since the lowest states are too close to rank with confidence. DFT often gives a metal weak moments that the real one lacks, so this one's may not be real."]}, "run_times": {"this_property": ["Our DFT code, r²SCAN single point with density of states (10 atoms, 648 k-points, 3,584-point k-mesh for the density of states, spin-polarised): 31 s on 16 vCPUs (AMD EPYC)."]}}